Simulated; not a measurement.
{"subject": "A step of wet etching: the Si–Si bond of SiH₂(SiH₃)–SiH₃, attacked in water by HF, with 4 further water molecules", "context": "The cluster is a free molecule that stands for one site of silicon, with no lattice to hold it. The etchant is met in dilute HF. Clusters and etchants are crossed systematically, so this needn't be a workable etch, and one step's rate isn't a film's etch rate.", "cluster_smiles": "[SiH3][SiH2:1][SiH3:2]", "etchant_smiles": "[FH:3]", "numbered_atoms": "1 is the centre, 2 leaves it, and 3 or an atom like it attacks. Protons on N, O, S and halogens are free to move, so the names are of the starting forms.", "total_charge": 0, "method": {"search": "A learned potential (OrbMol-v2), with a correction for the solvent that we fitted to DFT, searched at random for the complexes, intermediates and saddles, with protons passing directly or by way of the other molecules. It kept only paths on which the named etchant breaks the named bond, though a water may bind the centre too, and which leave the cluster's other bonds whole. So an attack by another of the molecules, on another bond or on a capping group may be faster. Most of that search ran on a quicker network that we taught to copy the potential, which then refined the lowest. All structures are closed shells, so no path by way of radicals, or of the solid's own electrons and holes, was searched.", "structures_and_vibrations": "B3LYP-D4 in PySCF, in a C-PCM continuum of water with SMD's radii (but at least 2 Å for metals), then converged the lowest candidates, followed each saddle downhill to both its ends by relaxations in short steps, and gave the vibrations, by differences of its forces. Its basis is def2-SVP on H to F, and def2-TZVP on heavier atoms without the main groups' f functions, with diffuse functions on N, chalcogens and halogens. Every structure, vibration and energy here is from DFT or beyond. ", "energies": "Final energies are single points by PySCF, in the def2-TZVPD basis with density fitting, in SMD's continuum of water at 25 °C, with SMD18's radii for Br and I and at least 2 Å for each metal. Elements past Kr have def2's scalar-relativistic core potentials, and there is no other relativity, no spin–orbit coupling and no counterpoise correction. The second continuum is C-PCM, with 1.2 times the van der Waals radii (1.32 Å for H, and at least 2.4 Å for metals) and no surface tensions. The values in a vacuum are on the same structures. There most ions with two or more negative charges don't bind their last electrons, which only the basis holds in. CCSD(T) is a composite estimate of its basis limit in a vacuum, with ωB97M-V's solvation energy added: Hartree–Fock in quadruple zeta, MP2's correlation extrapolated from triple and quadruple zeta (both by PySCF), and Psi4's DLPNO-CCSD(T) less its local MP2 in triple zeta, with its normal cut-offs, but for a tight one on pairs and looser ones on triples. The bases are jun-cc-pV(n+d)Z for H, B to F and Al to Cl, cc-pwCVnZ for the d block, and aug-cc-pwCVnZ less its highest diffuse shell for the heavier p block, with core potentials from Cu on. The d block's outer cores and the heavier p block's d shells are correlated, and other cores are frozen. On 14 small reactions of ours, the local approximation was 0.014 eV (0.6% of their mean size) from canonical CCSD(T) on average, and at most 0.04 eV (3%), and bound every complex a little too weakly.", "charges_and_bond_orders": "Charges, Wiberg's bond orders (both in intrinsic atomic orbitals) and frontier levels are ωB97M-V's in SMD. Atoms are numbered by their lines in that point's own structure, and angles are in degrees.", "free_energies": "A free energy adds to each method's energy the zero-point and thermal terms of a rigid rotor and harmonic oscillator, with Grimme's free-rotor entropy for soft modes, at 1 mol/L. Each state is the lowest arrangement that was found for it, with no symmetry number or entropy of conformers, so values are for one bond. Changes of conformer and of hydrogen bonds, the moves of protons away from an intermediate's centre or within the reactants' and products' complexes, and a metal's uptake of water are all taken to be fast.", "barriers_and_rates": "The barrier is the largest rise in free energy along the path, from the separate reactants, their complex, or any intermediate that is reached before that rise's top. B3LYP-D4, with estimated thermal terms, judges which minima off the path are so reached. But where such a minimum seemed deep enough to raise the barrier, and its way in lay within about 30 kJ/mol of that top, ωB97M-V at 25 °C settles it for all methods. Every method's barrier is along the path that is lowest by ωB97M-V, which needn't be its own lowest. Rates are Eyring's, with no tunnelling or recrossing. The continuum is that of pure water at 25 °C at every temperature, which is a rough stand-in for a hot or concentrated bath, and its own entropy is counted in the energy. Bringing molecules together costs a gas's entropy here, so a barrier from the separate reactants probably grows too fast with temperature, by roughly 15 kJ/mol in 100 K, and these rates give no reliable activation energy."}, "known_errors": "These calculations missed their check against measurements, in every method. On 31 measured rates of molecules in water, ωB97M-V's barriers are 13 kJ/mol (17%) off on average, which is over a hundredfold in rate. It orders 49 of 53 clearly different pairs of molecules' rates rightly, but its differences are about as far off as the measured ones are large. Against 19 etch rates of Si, Ge and their compounds, each taken as one site's barrier, it's 27 kJ/mol (30%) off, and orders only 16 of 21 clear pairs rightly, so it doesn't predict selectivities. Its 22 activation energies are 30 kJ/mol (51%) too low on average. No molecule tested an oxidation, fluoride's attack on Si, or any bond of Si or Ge but Si–O, and nothing tested HfO₂, ZrO₂, a low-k film or any III–V compound but AlN. For Si–Si and Si–H bonds, ωB97M-V's barriers are 4 kJ/mol (5%) off on average against five etch rates of silicon, in baths with no oxidant. In our own tests, three new searches in place of the one, with an earlier and less thorough way of following them up, moved 102 barriers by 4 kJ/mol (6%) on average, 13 of them by over 10, and by at most 26. Converging and vibrating the structures again in a triple-zeta basis on every atom moved 21 smaller cases' barriers by 1.2 kJ/mol (1.4%) on average, and by at most 4. The forces leave out the grid's response. Adding it, on a finer grid, moved 34 structures' free energies by 0.3 kJ/mol on average (0.4% of a typical barrier), and by at most 3.", "separate_reactants": {"about": "The zero of every level is the cluster alone at 1 mol/L, and the etchant together with its waters at 1 mol/L, each in the continuum.", "cluster": {"centre": "Si2", "centre's_charge": 0.2, "centre's_neighbours": [{"atoms": "Si2–Si3", "group": "SiH₃, which leaves", "length_ang": 2.348, "bond_order": 1.01, "charge": 0.4}, {"atoms": "Si2–Si1", "group": "SiH₃", "length_ang": 2.347, "bond_order": 1.01, "charge": 0.4, "angle_from_the_leaving_atom": 111}, {"atoms": "Si2–H7", "group": "H", "length_ang": 1.489, "bond_order": 0.96, "charge": -0.11, "angle_from_the_leaving_atom": 110}, {"atoms": "Si2–H8", "group": "H", "length_ang": 1.489, "bond_order": 0.96, "charge": -0.11, "angle_from_the_leaving_atom": 110}], "highest_filled_eV": -9.796, "lowest_empty_eV": 1.121}, "etchant_with_its_waters": {"molecules": "HF + 4 H₂O", "highest_filled_eV": -11.544, "imaginary_modes_counted_as_real_per_cm": ["13i"]}}, "mechanism": "direct: no adduct of the new group was found to lie on the path", "lowest_path_found": [{"point": "the reactants' complex", "molecules": "Si₃H₈ + HF + 4 H₂O", "free_energy_at_25_C_kJ_per_mol": {"ωB97M-V": 30.6, "PBE0-D3(BJ)": 30.0, "r²SCAN-D4": 30.2, "LC-ωPBE-D3(BJ)": 29.4, "CCSD(T)": 33.7, "ωB97M-V in C-PCM": 37.8}, "energy_without_thermal_terms_by_ωB97M-V_kJ_per_mol": -21.5, "centre": "Si2", "centre's_charge": 0.19, "centre's_neighbours": [{"atoms": "Si2–Si3", "group": "SiH₃, which leaves", "length_ang": 2.347, "bond_order": 1.01, "charge": 0.39}, {"atoms": "Si2–Si1", "group": "SiH₃", "length_ang": 2.347, "bond_order": 1.01, "charge": 0.4, "angle_from_the_leaving_atom": 111}, {"atoms": "Si2–H12", "group": "H", "length_ang": 1.49, "bond_order": 0.96, "charge": -0.11, "angle_from_the_leaving_atom": 109}, {"atoms": "Si2–H13", "group": "H", "length_ang": 1.484, "bond_order": 0.96, "charge": -0.11, "angle_from_the_leaving_atom": 110}]}, {"point": "saddle 1", "what": "Between the two ends of its descents, Si2–F4 forms, Si2–Si3 breaks, H20 moves from O6 to O8, H21 moves from F4 to O6 and H25 moves from O8 to Si3.", "unstable_mode_per_cm": "590i", "that_mode_mostly_changes": ["Si3–H25", "O8–H25"], "free_energy_at_25_C_kJ_per_mol": {"ωB97M-V": 107.2, "PBE0-D3(BJ)": 112.5, "r²SCAN-D4": 106.0, "LC-ωPBE-D3(BJ)": 120.9, "CCSD(T)": 122.0, "ωB97M-V in C-PCM": 117.6}, "energy_without_thermal_terms_by_ωB97M-V_kJ_per_mol": 61.3, "centre": "Si2", "centre's_charge": 0.85, "centre's_neighbours": [{"atoms": "Si2–Si3", "group": "SiH₃, which leaves", "length_ang": 3.276, "bond_order": 0.14, "charge": -0.08}, {"atoms": "Si2–Si1", "group": "SiH₃", "length_ang": 2.35, "bond_order": 0.98, "charge": 0.35, "angle_from_the_leaving_atom": 82}, {"atoms": "Si2–F4", "group": "F", "length_ang": 1.66, "bond_order": 0.56, "charge": -0.61, "hydrogen_bonds_accepted": 0, "angle_from_the_leaving_atom": 165}, {"atoms": "Si2–H12", "group": "H", "length_ang": 1.48, "bond_order": 0.91, "charge": -0.15, "angle_from_the_leaving_atom": 62}, {"atoms": "Si2–H13", "group": "H", "length_ang": 1.479, "bond_order": 0.92, "charge": -0.16, "angle_from_the_leaving_atom": 85}], "other_changing_bonds": [{"atoms": "Si3–H25", "length_ang": 1.985, "bond_order": 0.39}, {"atoms": "O6–H20", "length_ang": 1.588, "bond_order": 0.17}, {"atoms": "O8–H20", "length_ang": 1.02, "bond_order": 0.67}, {"atoms": "O8–H25", "length_ang": 1.136, "bond_order": 0.5}]}, {"point": "the products' complex", "molecules": "Si₂H₅F + SiH₄ + 4 H₂O", "free_energy_at_25_C_kJ_per_mol": {"ωB97M-V": -47.4, "PBE0-D3(BJ)": -17.5, "r²SCAN-D4": -29.5, "LC-ωPBE-D3(BJ)": -30.5, "CCSD(T)": -38.5, "ωB97M-V in C-PCM": -42.9}, "energy_without_thermal_terms_by_ωB97M-V_kJ_per_mol": -100.1, "centre": "Si2", "centre's_charge": 0.89, "centre's_neighbours": [{"atoms": "Si2–Si3", "group": "SiH₄, which leaves", "length_ang": 4.035, "bond_order": 0, "charge": 0.58}, {"atoms": "Si2–Si1", "group": "SiH₃", "length_ang": 2.347, "bond_order": 0.98, "charge": 0.35}, {"atoms": "Si2–F4", "group": "F", "length_ang": 1.665, "bond_order": 0.55, "charge": -0.62, "hydrogen_bonds_accepted": 0}, {"atoms": "Si2–H12", "group": "H", "length_ang": 1.478, "bond_order": 0.93, "charge": -0.15}, {"atoms": "Si2–H13", "group": "H", "length_ang": 1.479, "bond_order": 0.92, "charge": -0.17}]}], "barrier": {"at_25_C_kJ_per_mol": {"ωB97M-V": 107.2, "PBE0-D3(BJ)": 112.5, "r²SCAN-D4": 106.0, "LC-ωPBE-D3(BJ)": 120.9, "CCSD(T)": 122.0, "ωB97M-V in C-PCM": 117.6}, "range_over_the_methods_kJ_per_mol": 16.0, "that_range_as_percent_of_ωB97M-V's_barrier": 15, "by_ωB97M-V_it_runs": "from the separate reactants to saddle 1", "its_parts_by_ωB97M-V_kJ_per_mol": {"energy_in_a_vacuum": 109.5, "the_continuum": -48.2, "zero_point_energy": -3.1, "thermal_enthalpy": 2.1, "minus_T_times_entropy": 46.9}, "the_same_rise_by_the_structures'_B3LYP-D4_kJ_per_mol": 127.4}, "rates": [{"celsius": 25, "barrier_by_ωB97M-V_kJ_per_mol": 107.2, "log10_of_the_rate_per_second_with_1_mol_per_L_of_etchant": {"ωB97M-V": -6.0, "PBE0-D3(BJ)": -6.9, "r²SCAN-D4": -5.8, "LC-ωPBE-D3(BJ)": -8.4, "CCSD(T)": -8.6, "ωB97M-V in C-PCM": -7.8}, "log10_of_the_dilute_rate_constant_from_the_separate_reactants_by_ωB97M-V_L_per_mol_s": -6.0}, {"celsius": 80, "barrier_by_ωB97M-V_kJ_per_mol": 116.3, "log10_of_the_rate_per_second_with_1_mol_per_L_of_etchant": {"ωB97M-V": -4.3, "PBE0-D3(BJ)": -5.1, "r²SCAN-D4": -4.2, "LC-ωPBE-D3(BJ)": -6.4, "CCSD(T)": -6.5, "ωB97M-V in C-PCM": -5.9}}], "another_path": {"mechanism": "associative: the centre takes a new group, and the bond breaks afterwards", "points": ["the reactants' complex", {"point": "saddle 2", "what": "Between the two ends of its descents, Si2–F4 forms, H17 moves from F4 to O6 and H20 moves from O6 to O7.", "unstable_mode_per_cm": "116i", "that_mode_mostly_changes": ["Si2–F4"], "free_energy_at_25_C_kJ_per_mol": {"ωB97M-V": 83.6, "PBE0-D3(BJ)": 84.4, "r²SCAN-D4": 81.3, "LC-ωPBE-D3(BJ)": 84.2, "CCSD(T)": 100.1, "ωB97M-V in C-PCM": 99.2}, "energy_without_thermal_terms_by_ωB97M-V_kJ_per_mol": 31.9, "centre": "Si2", "centre's_charge": 0.37, "centre's_neighbours": [{"atoms": "Si2–Si3", "group": "SiH₃, which leaves", "length_ang": 2.404, "bond_order": 0.91, "charge": 0.27}, {"atoms": "Si2–Si1", "group": "SiH₃", "length_ang": 2.341, "bond_order": 0.99, "charge": 0.36, "angle_from_the_leaving_atom": 97}, {"atoms": "Si2–F4", "group": "F", "length_ang": 2.205, "bond_order": 0.15, "charge": -0.72, "hydrogen_bonds_accepted": 1, "angle_from_the_leaving_atom": 178}, {"atoms": "Si2–H12", "group": "H", "length_ang": 1.485, "bond_order": 0.94, "charge": -0.14, "angle_from_the_leaving_atom": 99}, {"atoms": "Si2–H13", "group": "H", "length_ang": 1.485, "bond_order": 0.93, "charge": -0.14, "angle_from_the_leaving_atom": 98}], "other_changing_bonds": [{"atoms": "F4–H17", "length_ang": 1.456, "bond_order": 0.19}, {"atoms": "O6–H17", "length_ang": 1.027, "bond_order": 0.66}, {"atoms": "O6–H20", "length_ang": 1.42, "bond_order": 0.26}, {"atoms": "O7–H20", "length_ang": 1.066, "bond_order": 0.58}], "other_imaginary_modes_counted_as_real_per_cm": ["18i"]}, {"point": "intermediate 1", "what": "an adduct", "molecules": "Si₃H₈F⁻ + H₃O⁺ + 3 H₂O", "free_energy_at_25_C_kJ_per_mol": {"ωB97M-V": 74.0, "PBE0-D3(BJ)": 75.8, "r²SCAN-D4": 73.7, "LC-ωPBE-D3(BJ)": 77.9, "CCSD(T)": 90.1, "ωB97M-V in C-PCM": 91.2}, "energy_without_thermal_terms_by_ωB97M-V_kJ_per_mol": 21.5, "centre": "Si2", "centre's_charge": 0.39, "centre's_neighbours": [{"atoms": "Si2–Si3", "group": "SiH₃, which leaves", "length_ang": 2.344, "bond_order": 0.98, "charge": 0.36}, {"atoms": "Si2–Si1", "group": "SiH₃", "length_ang": 2.343, "bond_order": 0.98, "charge": 0.36, "angle_from_the_leaving_atom": 120}, {"atoms": "Si2–F4", "group": "F", "length_ang": 1.965, "bond_order": 0.23, "charge": -0.69, "hydrogen_bonds_accepted": 1, "angle_from_the_leaving_atom": 90}, {"atoms": "Si2–H12", "group": "H", "length_ang": 1.491, "bond_order": 0.92, "charge": -0.15, "angle_from_the_leaving_atom": 120}, {"atoms": "Si2–H13", "group": "H", "length_ang": 1.563, "bond_order": 0.78, "charge": -0.27, "angle_from_the_leaving_atom": 90}], "imaginary_modes_counted_as_real_per_cm": ["11i"]}, {"point": "saddle 3", "what": "Between the two ends of its descents, Si2–Si3 breaks and H23 moves from O7 to Si3.", "unstable_mode_per_cm": "368i", "that_mode_mostly_changes": ["Si3–H23", "O7–H23"], "free_energy_at_25_C_kJ_per_mol": {"ωB97M-V": 108.6, "PBE0-D3(BJ)": 115.9, "r²SCAN-D4": 108.6, "LC-ωPBE-D3(BJ)": 123.9, "CCSD(T)": 123.2, "ωB97M-V in C-PCM": 116.1}, "energy_without_thermal_terms_by_ωB97M-V_kJ_per_mol": 60.5, "centre": "Si2", "centre's_charge": 0.86, "centre's_neighbours": [{"atoms": "Si2–Si3", "group": "SiH₃, which leaves", "length_ang": 3.315, "bond_order": 0.14, "charge": -0.11}, {"atoms": "Si2–Si1", "group": "SiH₃", "length_ang": 2.351, "bond_order": 0.98, "charge": 0.35, "angle_from_the_leaving_atom": 81}, {"atoms": "Si2–F4", "group": "F", "length_ang": 1.66, "bond_order": 0.56, "charge": -0.61, "hydrogen_bonds_accepted": 0, "angle_from_the_leaving_atom": 166}, {"atoms": "Si2–H12", "group": "H", "length_ang": 1.481, "bond_order": 0.91, "charge": -0.16, "angle_from_the_leaving_atom": 63}, {"atoms": "Si2–H13", "group": "H", "length_ang": 1.475, "bond_order": 0.92, "charge": -0.16, "angle_from_the_leaving_atom": 85}], "other_changing_bonds": [{"atoms": "Si3–H23", "length_ang": 2.016, "bond_order": 0.36}, {"atoms": "O7–H23", "length_ang": 1.119, "bond_order": 0.52}]}, "the products' complex"], "barrier_at_25_C_kJ_per_mol": {"ωB97M-V": 108.6, "PBE0-D3(BJ)": 115.9, "r²SCAN-D4": 108.6, "LC-ωPBE-D3(BJ)": 123.9, "CCSD(T)": 123.2, "ωB97M-V in C-PCM": 116.1}}, "net_reaction": {"about": "That bond's reaction with the neutral reagent, between separate molecules in the continuum with no explicit water, each at 1 mol/L but for water, which is pure. Against eight measured equilibria, ωB97M-V's net reactions are 28 kJ/mol (109%) too favourable for the four in which HF replaces a borate's OH, and 6 (47%) off on average for the rest. Against the NBS tables (Wagman et al., J. Phys. Chem. Ref. Data 11, Suppl. 2, 1982), ωB97M-V in SMD hydrates a lone HF 14 kJ/mol (43%) too weakly, and a water 4 kJ/mol (16%) too strongly, which by itself makes the side with HF too high.", "smiles": "F + [SiH3][SiH2][SiH3] >> F[SiH2][SiH3] + [SiH4]", "free_energy_at_25_C_kJ_per_mol": {"ωB97M-V": -104.9, "PBE0-D3(BJ)": -81.4, "r²SCAN-D4": -97.3, "LC-ωPBE-D3(BJ)": -89.7, "CCSD(T)": -98.3, "ωB97M-V in C-PCM": -106.2}, "energy_without_thermal_terms_by_ωB97M-V_kJ_per_mol": -98.1}, "starts_in_the_search": 8782, "series": ["Si–SiH₃, with H or SiH₃ on the centre, in which what changes is the number of SiH₃ groups on the centre", "Si(SiH₃)–SiH₃, with H or OH on the centre, in which what changes is the number of OH groups on the centre", "Si(SiH₃)–SiH₃, with H or F on the centre, in which what changes is the number of F groups on the centre", "MH₂ with two M′H₃ groups, one of which leaves, in which what changes is the elements M and M′", "SiH₂(SiH₃)–SiH₃ with each etchant"], "structures_ang": {"the separate cluster": ["Si 0.111 -1.782 0.814", "Si -0.860 0.305 0.353", "Si 0.521 1.559 -1.073", "H 0.327 -2.533 -0.451", "H 1.427 -1.596 1.481", "H -0.759 -2.597 1.703", "H -2.189 0.105 -0.289", "H -1.071 1.049 1.626", "H -0.070 2.893 -1.359", "H 0.709 0.839 -2.360", "H 1.854 1.757 -0.445"], "the reactants' complex": ["Si -1.409 -2.710 0.223", "Si -1.461 -0.540 1.116", "Si 0.214 -0.277 2.739", "F -0.950 1.779 -2.661", "O -0.142 3.137 -0.411", "O -0.192 -0.501 -2.595", "O 1.896 -0.670 -0.973", "O 2.194 1.798 0.113", "H -0.046 -3.033 -0.271", "H -1.767 -3.695 1.278", "H -2.370 -2.858 -0.902", "H -2.790 -0.300 1.746", "H -1.282 0.461 0.035", "H 0.351 1.146 3.150", "H -0.118 -1.085 3.943", "H 1.524 -0.743 2.213", "H 0.598 -0.588 -1.979", "H -0.802 2.965 0.278", "H -0.482 2.667 -1.202", "H -0.618 0.803 -2.643", "H 0.117 -0.792 -3.467", "H 1.778 -1.328 -0.271", "H 2.010 0.199 -0.507", "H 1.349 2.299 -0.011", "H 2.397 1.865 1.058"], "saddle 1": ["Si 0.302 -1.062 -1.819", "Si -1.986 -1.172 -1.297", "Si -1.634 2.084 -1.203", "F -2.443 -2.726 -1.663", "O 2.515 -1.304 1.932", "O -0.186 -1.480 2.227", "O 2.206 1.395 1.172", "O -0.416 0.969 1.399", "H 1.107 -0.476 -0.724", "H 0.804 -2.443 -2.071", "H 0.511 -0.271 -3.059", "H -2.870 -0.351 -2.154", "H -2.327 -1.040 0.136", "H -1.318 1.938 -2.670", "H -3.118 2.361 -1.243", "H -1.092 3.474 -0.942", "H 0.797 -1.555 2.112", "H 2.878 -1.813 1.190", "H 2.479 1.619 0.267", "H -0.432 -0.017 1.662", "H -0.568 -2.194 1.694", "H 2.523 -0.370 1.627", "H 2.601 2.079 1.737", "H 0.555 1.203 1.309", "H -0.889 1.152 0.382"], "the products' complex": ["Si 1.625 -1.069 0.170", "Si 0.761 -0.247 2.191", "Si 1.633 3.224 0.328", "F 2.099 0.210 3.070", "O -1.361 -0.962 0.933", "O -1.627 -2.875 -1.064", "O -1.640 -0.825 -2.903", "O -2.026 0.951 -0.844", "H 3.098 -0.871 0.113", "H 1.348 -2.524 0.044", "H 1.012 -0.367 -0.985", "H 0.133 -1.243 3.085", "H 0.004 1.020 2.103", "H 2.459 1.997 0.439", "H 1.344 3.749 1.684", "H 0.361 2.898 -0.361", "H -1.339 1.636 -0.853", "H -2.060 -1.050 1.600", "H -1.578 -1.623 -2.321", "H -1.510 -2.291 -0.278", "H -0.839 -3.439 -1.077", "H -0.763 -0.740 -3.307", "H 2.372 4.244 -0.456", "H -1.646 -0.210 0.345", "H -1.859 0.405 -1.655"], "saddle 2": ["Si -0.444 -1.584 -0.746", "Si -2.068 0.037 -0.284", "Si -2.228 0.955 -2.500", "F -1.988 -0.764 1.769", "O 3.286 -1.509 0.771", "O 0.088 -0.110 2.963", "O 1.957 0.613 1.494", "O 1.257 2.016 -0.589", "H -1.099 -2.730 -1.443", "H 0.573 -1.041 -1.692", "H 0.291 -2.136 0.422", "H -3.474 -0.414 -0.127", "H -1.669 1.277 0.430", "H -2.528 -0.064 -3.555", "H -3.293 1.998 -2.652", "H -0.963 1.619 -2.951", "H -0.779 -0.368 2.476", "H 2.673 -2.232 0.559", "H 3.798 -1.372 -0.043", "H 1.128 0.315 2.095", "H -0.147 0.599 3.580", "H 2.460 -0.211 1.185", "H 1.642 1.126 0.678", "H 1.103 1.485 -1.388", "H 0.424 2.494 -0.448"], "intermediate 1": ["Si 0.160 2.137 -0.400", "Si -1.309 1.062 -1.875", "Si -0.936 -1.167 -2.498", "F -2.400 0.468 -0.353", "O 1.445 0.761 3.358", "O 2.392 -1.072 -0.247", "O 0.878 -1.268 1.849", "O -1.591 -1.250 1.368", "H 0.141 3.613 -0.628", "H 1.564 1.708 -0.683", "H -0.063 1.931 1.060", "H -2.554 1.754 -2.315", "H -0.463 1.556 -3.092", "H -1.470 -2.226 -1.594", "H -1.514 -1.429 -3.849", "H 0.531 -1.418 -2.628", "H -0.140 -1.247 1.606", "H 0.961 1.541 3.040", "H 1.156 0.643 4.278", "H 2.063 -1.590 -1.000", "H 2.391 -0.152 -0.563", "H 1.439 -1.186 1.004", "H 1.086 -0.471 2.447", "H -1.870 -2.115 1.029", "H -1.898 -0.581 0.686"], "saddle 3": ["Si 0.590 -2.606 0.858", "Si -0.274 -0.635 1.803", "Si -2.668 -1.276 -0.398", "F 0.640 -0.403 3.169", "O -0.429 2.783 -1.200", "O 1.934 2.546 0.238", "O -0.338 0.245 -1.793", "O 2.095 0.008 -0.881", "H 0.556 -2.643 -0.621", "H -0.181 -3.765 1.383", "H 2.002 -2.767 1.305", "H -1.653 -0.757 2.331", "H -0.090 0.619 1.048", "H -3.761 -0.499 0.301", "H -2.723 -2.582 0.361", "H -3.393 -1.685 -1.666", "H 2.777 -0.024 -1.569", "H 0.376 2.813 -0.630", "H -1.166 3.020 -0.617", "H 0.611 0.053 -1.480", "H 2.626 3.208 0.077", "H -0.467 1.235 -1.592", "H -1.068 -0.311 -1.153", "H 2.172 0.904 -0.476", "H 1.832 2.518 1.203"]}, "run_times": ["search by a learned potential (OrbMol-v2) plus a model of solvation (25 atoms): 739 s on 32 vCPUs (AMD EPYC).", "convergence of saddles, with the descents to their ends, by B3LYP-D4 in C-PCM water, in PySCF, 5 runs (25 atoms): 513 to 2,008 s each on 8 vCPUs (AMD EPYC).", "relaxation of the lowest candidates by B3LYP-D4 in C-PCM water, in PySCF, 3 runs (25 atoms): 320 to 394 s each on 8 vCPUs (AMD EPYC).", "vibrations by B3LYP-D4 in C-PCM water, in PySCF, 6 runs (25 atoms): 496 to 611 s each on 16 vCPUs (AMD EPYC, Intel Xeon).", "def2-TZVPD single points in PySCF, in four functionals in SMD water, and in ωB97M-V also in C-PCM and a vacuum, 13 runs (2 to 25 atoms): 11 to 595 s each on 4 vCPUs (AMD EPYC).", "search by a learned potential (OrbMol-v2) plus a model of solvation, 2 runs (11 to 14 atoms): 46 to 386 s each on 16 vCPUs (AMD EPYC).", "relaxation of the lowest candidates by B3LYP-D4 in C-PCM water, in PySCF, 5 runs (2 to 14 atoms): 12 to 144 s each on 4 vCPUs (AMD EPYC).", "vibrations by B3LYP-D4 in C-PCM water, in PySCF, 5 runs (2 to 14 atoms): 7 to 233 s each on 4 vCPUs (AMD EPYC).", "search by a learned potential (OrbMol-v2) plus a model of solvation, 3 runs (2 to 8 atoms): 11 to 25 s each on 4 vCPUs (AMD EPYC)."]}